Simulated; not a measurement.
{"formula": "Ti5ZnIn2", "space_group": "I4/mmm", "property": "Bader charges", "method": {"name": "r²SCAN, with Bader's analysis of the density", "program": "our DFT code", "known_error": "In our tests on over 100 crystals, our DFT code's and VASP's mean charges of an element differed by 0.01 e in the median, and by about 0.3 e at most, in perchlorates, where our DFT code's match a calculation with all the electrons."}, "notes": ["Sites are numbered by element in the order of the structure's list, and are given only where an element's atoms differ by 0.05 e or more.", "A Bader charge is not an oxidation state: in a salt it's usually smaller, and in an alloy it also counts how the atoms share the space.", "Our own script averages the atoms' charges, and gives any maximum of the density on a bond between two like atoms of a non-metal or metalloid to those atoms.", "Electrons between the atoms, as in an electride, count as an atom's unless the density has a maximum there.", "The remaining notes are on the crystal's structure and ground state.", "r²SCAN can give a metal moments that are too large, or that the real one lacks, and can choose the wrong order."], "caution": "The crystal's structure or ground state is in some doubt; see the notes after the results.", "structure": {"cell": {"a": 4.082, "c": 17.103}, "sites": [["Ti", "2a", 0, 0, 0], ["Ti", "8g", 0, 0.5, 0.1173], ["Zn", "2b", 0, 0, 0.5], ["In", "4e", 0, 0, 0.2499]], "relaxed_in": "r²SCAN", "starting_structure": "a calculated one from the Alexandria database"}, "values": {"mean_charges_e": {"Ti": 0.62, "Zn": -1.45, "In": -0.83}, "charges_of_unlike_sites_e": {"Ti1": 0.44, "Ti2": 0.67}, "mean_basin_volumes_Å3": {"Ti": 14.6, "Zn": 21.6, "In": 23.9}}, "ground_state": {"method": "r²SCAN", "program": "our DFT code", "energy_above_hull_meV_per_atom": 68, "magnetic_order": "antiferromagnetic", "kind_of_order_is_decided_in_this_method": false}, "notes_on_the_results": {"notes": ["The remaining notes are on the crystal's structure and ground state.", "The magnetic order is undecided, since the lowest states are too close to rank with confidence."]}, "run_times": {"this_property": ["Our DFT code, r²SCAN single point with Bader charges (16 atoms, 288 k-points, spin-polarised): 68 s on 16 vCPUs (AMD EPYC)."]}}